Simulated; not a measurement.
{"formula": "BiFeO3", "space_group": "R3m", "property": "quasiparticle band gap", "method": {"name": "G₀W₀ from r²SCAN, without phonons or spin–orbit coupling", "program": "VASP 6.6.1", "known_error": "In our tests on 16 magnetic insulators of 3d metals, G₀W₀ from r²SCAN missed the measured gap, mostly an optical one, by 0.35 eV on average and by 1.1 at worst, and was usually too narrow."}, "notes": ["The d orbitals of Fe are filled as in the ground state, but neither r²SCAN nor G₀W₀ has a U.", "Whether the gap is direct is judged in the zone of the magnetic cell, which is twice as large as the crystal's primitive cell and folds its bands.", "Spin–orbit coupling on Bi can narrow the gap by tenths of an eV or more where its p or d states form a band edge, above all a degenerate one.", "Excitations within a partly filled d shell can absorb light far below this gap.", "VASP gives the quasiparticle levels, in the ground state's magnetic order, and our own scripts extrapolate them in k-points and basis and interpolate them between k-points.", "The remaining notes are on the crystal's structure and ground state.", "A real form can lie above another if it is made at high pressure or temperature. DFT can also misrank two forms, as r²SCAN puts rutile above anatase, and hcp Co above bcc.", "r²SCAN+U can choose the wrong magnetic order, or give one to a crystal that really has none."], "caution": "Some of these results are doubtful; see the notes after them.", "values": {"band_gap_eV": 2.84, "gap_type": "direct, or nearly so", "least_direct_gap_eV": 2.84, "numerical_error_eV": 0.08, "band_gap_with_spin_orbit_eV": null, "band_gap_in_r²SCAN_eV": 1.72, "quasiparticle_weight_at_valence_top": 0.72, "quasiparticle_weight_at_conduction_bottom": 0.65}, "structure": {"cell": {"a": 5.625, "c": 7.113}, "sites": [["Bi", "3a", 0, 0, 0], ["Fe", "3a", 0, 0, 0.4245], ["O", "9b", 0.1575, 0.8425, 0.2181]], "relaxed_in": "r²SCAN+U (U = 2.5 eV on Fe)", "starting_structure": "a calculated one from the Materials Project"}, "ground_state": {"method": "r²SCAN+U", "program": "our DFT code", "energy_above_hull_meV_per_atom": 23, "band_gap_eV": 2.69, "band_gap_with_spin_orbit_eV": 2.6, "magnetic_order": "antiferromagnetic"}, "notes_on_the_results": {"notes": ["Other k-points, in another valley or along a flat band, lie so near an edge in energy that whether the gap is direct is too close to tell.", "By their charge within the atoms' spheres, the states at the top are 50% O p and 36% Fe d, and those at the bottom 74% Fe d. In these runs r²SCAN's own gap is 1.72 eV. The electrons' permittivity ε∞, in the RPA on r²SCAN's orbitals, is 6.5 on the finest mesh, and 7.4 on the one before. The quasiparticles' weights Z are 0.72 at the top and 0.65 at the bottom.", "Convergence: meshes of 4, 8 and 16 k-points, with the screening and the empty bands cut off at 100 eV, put the two edge states 3.02 eV apart. Extrapolating the mesh changes that by +0.03 eV, and extrapolating the basis by −0.21 eV. These steps are numerical, and only their sum is G₀W₀'s gap. The basis's effect was found on a coarse mesh, with cutoffs of up to 400 eV, and carried to these states by a fit on their orbitals. The gap's numerical error is about ±0.08 eV, mostly from the k-mesh.", "With spin–orbit coupling and the spins along c, the gap is 2.75 eV. The shifts are those of like states in self-consistent r²SCAN+U, at the edges' k-points and others near them in energy. That run has a U of 4 eV, starts from the collinear filling of the d orbitals, and tries no other. These values with the coupling are unsure, since on Bi the coupling may be strong enough to reorder a shell or to bring another level to the gap, which such shifts would miss.", "The remaining notes are on the crystal's structure and ground state.", "Another structure of this formula, a measured one (COD 2102909) in space group R3c, lies 20 meV per atom below the crystal."]}, "run_times": {"this_property": ["VASP, G₀W₀@r²SCAN quasiparticle energies with ground states in r²SCAN+U and r²SCAN, 4 runs (10 atoms, spin-polarised): from 2.2 min (4 k-points, 352 bands, 100 eV screening cutoff) to 9.7 min (4 k-points, 1,296 bands, 260 eV screening cutoff) on 16 vCPUs, summing to 24 min.", "VASP, G₀W₀@r²SCAN quasiparticle energies with ground states in r²SCAN+U and r²SCAN (10 atoms, 4 k-points, 2,432 bands, 400 eV screening cutoff, spin-polarised): 26 min on 32 vCPUs (AMD EPYC).", "VASP, r²SCAN+U band energies with and without spin–orbit coupling, including ground states in r²SCAN+U and r²SCAN (10 atoms, 4 k-points, spin-polarised): 4.0 min on 16 vCPUs (AMD EPYC).", "Together these used 21 vCPU-hours."]}}